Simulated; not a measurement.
{"what": "The passage of one Ar atom from the gas through monolayer h-BN with a divacancy.", "series": ["Gases through monolayer h-BN with a divacancy (the gas changes)", "Ar through openings in monolayer h-BN (the opening changes)", "Ar through sheets with a divacancy (the sheet changes)"], "method": "Plane-wave PAW DFT in VASP 6.6.1, with Gaussian smearing of 0.01 eV, and a correction of the energy for the cell's dipole. Structures, and every value that names no other method, are from r²SCAN+rVV10 on Γ alone, at its own lattice constant. Structures, paths and vibrations are on quicker settings (450 eV, coarser grids and softer datasets), and the values under energies are single points at 500 eV. At each minimum and top the next lower total moment was tried too. So was the next higher, if the free guest and the empty sheet have that much, if moments were opposed, or if the gap for turning a spin was under 1.2 eV. Where a low-lying state had two or more unpaired electrons on separate atoms, one start with those opposed was tried as well. The values of HSE06+D3(BJ), rev-vdW-DF2, RPBE+D3(0) are single points at those structures, from r²SCAN+rVV10's lowest spin state and any of another total within 0.4 eV, and not their own minima or saddles. D3 is added by the library dftd3, with no three-body term. The periodic cell is neutral, with one guest, and the sheet free-standing, with no substrate or field. Spin is collinear, with no spin–orbit coupling. Energies are static, with no zero-point or thermal terms, except where they say so.", "search": "The learned potential PET-MAD-S 1.6 proposed the structures. It relaxed the gas from 36 random places and turns within the sheet, each at a fixed height and within 2.1 Å of the defect's middle, and from ten above it. From 3 of the lowest of those in which the gas and the sheet stayed whole, it pulled the gas out to both sides, which gave 3 whole ways through. r²SCAN+rVV10 followed the lowest from end to end, by our own optimiser: each image was relaxed across the path, with a spring to its proposed place, and the saddles of any highest humps were then converged with no spring. A saddle's order was tested only in the gas's own vibrations. Minima were relaxed in r²SCAN+rVV10 with every atom free and the cell fixed. No way was tried on which the gas comes out in pieces or changes atoms with the sheet, and reactions weren't searched for, so a lower route or minimum may exist.", "lab_check": "This kind missed four of its five marks against measurements, in r²SCAN+rVV10, one of them only for want of two rates. The barriers out of bilayer silica's cage for Ar, Kr and Xe are 1% under, 11% over and 22% over those that we infer from release temperatures on Ru (Zhong et al., Adv. Funct. Mater. 29, 1806583), so their rise from Ar to Xe is 57% too steep. Ten wells on graphene are 19% deeper in all than values scaled from graphite's, and neon's twice as deep. Three wells' heights are within 4%. Of twelve measured limits on rates through perfect sheets, ten are met, and for two we have no rate. We found no measured barrier for a known vacancy, boundary or hole, so those are unchecked.", "known_errors": "The search can miss a lower path or minimum. Eight random cases were searched again, harder and from another seed: seven gave the same within 2 meV, and one a top 16% higher. In cells 1.8 times as large, three cases on graphene and h-BN had tops and wells within 7%. The other functionals are at the main one's lattice constant, so part of their spread is strain. In graphene and h-BN, RPBE gains about 0.8 eV for each Å by which the sheet's bonds lengthen in all, which can be most of a low barrier, and rev-vdW-DF2 a third of that. On the chalcogenides that turns the relaxations' noise into up to 0.01 eV, or all of helium's well. ", "definitions": "Energies count from the free, relaxed gas and the empty sheet, unless they say otherwise. The path runs from above the sheet to below it. A height is that of the gas's centre of mass over the sheet's middle plane, as that lies about the opening. A well is a minimum in which the gas is whole, and none of its atoms lies within 1.2 times their covalent radii's sum of one of the sheet's. A minimum that fails that test counts as bonded, but for a noble gas's. The energy that is simply called the well's is that of the lowest before the path's first hump, or where the faces are alike, of any deeper one after its last, whose mirror image would come first. One within the opening is any between the first and last humps, and can lie outside the sheet. The contacts are the shortest, and the tightest for the atoms' covalent radii, and needn't be whole shells. An element's widening is the mean move, away from the gas and within the sheet's plane, of its atom that is nearest to the gas and any up to 0.3 Å further.", "empty_sheet": {"cell": "B35N35", "lattice_constant_A": 2.498, "faces_are_alike": true, "widest_straight_channel_radius_to_the_nuclei_A": 1.8, "buckling_A": 0.03, "cell_moment_muB": 0, "gap_between_the_cells_levels_at_Γ_eV": {"r²SCAN+rVV10": 2.36, "HSE06+D3(BJ)": 3.51}, "about": "It was relaxed from the lowest form that an earlier search, in our DFT code, had found from starts near the plain cut. One whose atoms have hopped to other sites could be lower.", "largest_move_as_the_opening_relaxed_A": 0.34}, "free_gas": {"moment_muB": 0}, "energies": {"top_over_the_free_gas_eV": {"r²SCAN+rVV10": 2.68, "HSE06+D3(BJ)": 2.73, "rev-vdW-DF2": 3.02, "RPBE+D3(0)": 3.43}, "well_over_the_free_gas_eV": {"r²SCAN+rVV10": -0.102, "HSE06+D3(BJ)": -0.094, "rev-vdW-DF2": -0.093, "RPBE+D3(0)": -0.074}, "top_over_the_well_eV": {"r²SCAN+rVV10": 2.78, "HSE06+D3(BJ)": 2.82, "rev-vdW-DF2": 3.12, "RPBE+D3(0)": 3.5}}, "the_gas's_vibrations_per_cm": {"about": "Harmonic, with the sheet held still, and negative where imaginary. Those under about 100 are within the noise.", "at_the_top": [321, 334], "along_the_path": 67}, "what_zero_point_energy_would_add_to_the_top_eV": 0.041, "rates": {"about": "Passages a second through one opening, from the gas at 1 bar, by harmonic transition-state theory with no tunnelling: the prefactor times exp(−top/kT). The prefactor has the ideal gas's free energy, and its vibrations and zero-point energy, free and at the top, with the sheet held still and soft or imaginary modes taken as at least 50 cm⁻¹. It counts one saddle, however many alike there are, and assumes that the opening is empty, so it's rough, by a factor of ten or more. A method whose rate would exceed that at which the gas arrives at the channel is left out.", "at_25_C": {"the_gas's_entropy_J_per_mol_K": 155, "log10_of_arrivals_per_s": 8.4, "log10_of_the_prefactor_per_s": 5.3, "log10_of_the_rate_per_s": {"r²SCAN+rVV10": -40.0, "HSE06+D3(BJ)": -40.8, "rev-vdW-DF2": -45.7, "RPBE+D3(0)": -52.7}, "spread_in_decades": 12.7}, "at_400_C": {"the_gas's_entropy_J_per_mol_K": 172, "log10_of_arrivals_per_s": 8.2, "log10_of_the_prefactor_per_s": 5.6, "log10_of_the_rate_per_s": {"r²SCAN+rVV10": -14.5, "HSE06+D3(BJ)": -14.9, "rev-vdW-DF2": -17.1, "RPBE+D3(0)": -20.1}, "spread_in_decades": 5.6}}, "well_before_the_top": {"height_A": 3.12, "from_the_axis_A": 0.09, "closest_contacts_A": ["Ar to B 3.58", "Ar to B 3.60", "Ar to N 3.62", "Ar to N 3.64", "Ar to B 3.87", "Ar to B 3.90"], "bader_charge_e": -0.01, "largest_move_of_a_sheet_atom_A": 0.04, "cell_moment_muB": 0, "gap_between_the_cells_levels_at_Γ_eV": {"r²SCAN+rVV10": 2.38, "HSE06+D3(BJ)": 3.53}}, "top_of_the_path": {"height_A": 0.44, "from_the_axis_A": 0.34, "closest_contacts_A": ["Ar to B 2.00", "Ar to B 2.02"], "bader_charge_e": -0.04, "widening_A": {"B": 0.4}, "largest_move_of_a_sheet_atom_A": 0.96, "sheet_bonds_opened": ["B–B from 1.94 to 3.13 Å"], "cell_moment_muB": 0, "gap_between_the_cells_levels_at_Γ_eV": {"r²SCAN+rVV10": 2.8, "HSE06+D3(BJ)": 3.58}, "energy_of_deforming_the_sheet_alone_eV": 1.76}, "path": {"about": "In r²SCAN+rVV10 on the quicker settings, with the smearing's entropy. Here energies count from the first image, in which the gas is already near the sheet, at about -0.09 eV from the free gas. The images include the saddles that were climbed. The others are only roughly relaxed, on springs, and can lie a few per cent over those. Of two humps that mirror each other only one was climbed. ", "images_height_A": [3.07, 2.99, 2.93, 2.48, 1.67, 0.44, -0.95, -1.79, -2.55, -2.99, -3.09, -3.14, -3.16, -3.15, -3.13, -3.12, -3.12, -3.05, -3.04, -3.06, -3.07, -3.08], "saddles": [{"height_A": 0.44, "eV": 2.84}]}, "structures": {"about": "Cartesian positions in Å, from r²SCAN+rVV10, of the guest and then of 24 of the sheet's atoms about its way.", "cell": [[14.99, 0.0, 0.0], [-7.495, 12.982, 0.0], [0.0, 0.0, 14.0]], "empty": ["B -1.98 2.48 0.00", "N -0.88 1.57 0.00", "N -1.92 3.93 0.01", "B 1.91 -3.95 0.01", "B 0.84 -1.61 0.00", "N 1.96 -2.52 0.01", "B 1.81 0.07 0.00", "N 3.16 -0.43 0.00", "B 0.48 2.24 -0.01", "N 1.76 1.56 -0.01", "N 0.55 3.78 -0.01", "B 3.23 -1.86 0.01", "B 4.38 0.32 0.00", "B 3.02 2.39 -0.01", "N 4.32 1.76 0.00", "N -4.36 -0.31 0.00", "N -3.00 -2.36 -0.01", "B -3.14 0.48 0.00", "N -1.80 -0.02 -0.01", "N -3.26 1.88 0.01", "B -0.56 -3.82 -0.01", "N 0.64 -4.62 0.00", "B -1.70 -1.53 -0.01", "N -0.47 -2.30 -0.01"], "well_before_the_top": ["Ar 0.06 -0.07 3.11", "B -1.98 2.48 0.03", "N -0.88 1.57 0.00", "N -1.92 3.93 0.03", "B 1.91 -3.95 -0.01", "B 0.84 -1.61 -0.03", "N 1.96 -2.52 -0.03", "B 1.81 0.07 -0.03", "N 3.16 -0.43 -0.03", "B 0.48 2.24 -0.01", "N 1.76 1.56 -0.02", "N 0.55 3.78 -0.01", "B 3.23 -1.86 -0.02", "B 4.38 0.32 -0.01", "B 3.02 2.39 -0.02", "N 4.32 1.76 -0.02", "N -4.36 -0.31 0.02", "N -3.00 -2.36 -0.01", "B -3.14 0.48 0.02", "N -1.80 -0.02 0.00", "N -3.26 1.88 0.05", "B -0.56 -3.82 -0.02", "N 0.64 -4.62 -0.01", "B -1.70 -1.53 -0.01", "N -0.47 -2.30 -0.02"], "top_of_the_path": ["Ar 0.24 -0.24 0.57", "B -1.83 2.51 0.41", "N -0.63 1.94 0.85", "N -1.87 3.98 0.21", "B 1.87 -4.02 -0.17", "B 0.56 -2.09 -0.13", "N 1.87 -2.54 -0.03", "B 2.10 0.55 0.57", "N 3.12 -0.36 0.34", "B 0.54 2.61 0.65", "N 1.90 1.89 0.65", "N 0.63 4.03 0.34", "B 3.11 -1.81 0.14", "B 4.41 0.38 0.26", "B 3.16 2.59 0.40", "N 4.38 1.82 0.29", "N -4.38 -0.37 -0.15", "N -3.17 -2.56 -0.39", "B -3.07 0.34 -0.16", "N -1.92 -0.39 -0.47", "N -3.09 1.78 0.13", "B -0.65 -4.03 -0.40", "N 0.62 -4.71 -0.30", "B -1.96 -1.76 -0.46", "N -0.66 -2.57 -0.43"]}, "run_times": ["r²SCAN+rVV10 relaxations of the perfect sheet's unit in VASP, at eight lattice constants (2 atoms): 412 s on 8 vCPUs (AMD EPYC).", "r²SCAN+rVV10 relaxation in VASP, with any trials of other spin states, 6 runs (70 to 71 atoms): 614 to 8,074 s each on 16 vCPUs (AMD EPYC, Intel Xeon).", "a search for resting places and paths, by the learned potential PET-MAD-S 1.6 (71 atoms): 1,411 s on 8 vCPUs (AMD EPYC).", "r²SCAN+rVV10 relaxation of one image across its path, in VASP, 23 runs (71 atoms): 323 to 9,526 s each on 16 vCPUs (AMD EPYC, Intel Xeon).", "r²SCAN+rVV10 search for a saddle in VASP, with the guest's vibrations and any trials of other spin states there (71 atoms): 983 s on 16 vCPUs (AMD EPYC).", "single points in VASP, with any trials of other spin states, by r²SCAN+rVV10, rev-vdW-DF2, RPBE+D3(0), 3 runs (70 to 71 atoms): 498 to 3,489 s each on 16 vCPUs (AMD EPYC, Intel Xeon).", "single points in VASP, with any trials of other spin states, by r²SCAN+rVV10, HSE06+D3(BJ), 3 runs (70 to 71 atoms): 284 to 473 s each on 32 vCPUs (AMD EPYC, Intel Xeon).", "single points in VASP, with any trials of other spin states, by r²SCAN+rVV10 (70 atoms): 3,791 s on 16 vCPUs (AMD EPYC).", "single points in VASP, with any trials of other spin states, by r²SCAN+rVV10, rev-vdW-DF2, RPBE+D3(0) (1 atoms): 133 s on 8 vCPUs (Intel Xeon).", "single points in VASP, with any trials of other spin states, by r²SCAN+rVV10, HSE06+D3(BJ) (1 atoms): 125 s on 8 vCPUs (AMD EPYC).", "single points in VASP, with any trials of other spin states, by r²SCAN+rVV10 (1 atoms): 88 s on 8 vCPUs (AMD EPYC)."]}